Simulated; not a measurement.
{"formula": "ZnTa2O6", "space_group": "P4_2/mnm", "property": "point defect", "of": {"defect": "Ta on Zn's site"}, "method": {"name": "DD-RSH-CAM supercell at one k-point, with the atoms held where r²SCAN left them after a search in PBEsol, and corrected for its size", "program": "VASP 6.6.1, with our DFT code for the band gap and the permittivities, and pydefect 0.10.1 for the correction", "known_error": "This sort of defect wasn't checked systematically, but donors' levels deeper than 0.1 eV were 0.4 eV from measured ones on average, and anion vacancies' 0.2 eV."}, "notes": ["Charges from +3 to −1 were calculated, in a supercell of 72 atoms whose images lie 9.5 Å apart. There, at one mean-value k-point, away from Γ, VASP relaxed 19 defect structures with PBEsol, and then, with r²SCAN, the best at each charge that the defect held. A relaxation stops, often at its first step in the second functional, once it is predicted to gain under 4 meV more in the first or 8 meV in the second, and that gain is counted. One that runs out of steps may have up to 50 meV left. The size correction (after Kumagai and Oba) uses a static permittivity of 38 to 40 by axis.", "Where Ta has a partly filled d or f shell, its levels are less sure, since its structures and spins are r²SCAN's, and a hybrid too can misplace such a shell.", "Only the nearest neighbours are listed, so longer bonds may be left out.", "The remaining notes are on the crystal's structure and ground state.", "In a wide-gap oxide of Ti, V, Nb, Ta, Mo or W, the gap in r²SCAN is typically 0 to 15% below the measured edge of absorption, by our tests."], "caution": "Some of these results are doubtful; see the notes after them.", "structure": {"cell": {"a": 4.739, "c": 9.188}, "sites": [["Zn", "2a", 0, 0, 0], ["Ta", "4e", 0, 0, 0.332], ["O", "4f", 0.3109, 0.3109, 0], ["O", "8j", 0.2957, 0.2957, 0.323]], "relaxed_in": "r²SCAN", "starting_structure": "a calculated one from the Materials Cloud three-dimensional crystals database, as copied in the data set Massive Atomic Diversity"}, "values": {"host_band_gap_eV": 5.46, "stable_charges": [3, 2, -1], "further_charges_may_be_stable": true, "transition_levels": [{"charges": "+3/+2", "above_valence_band_eV": 4.54, "below_conduction_band_eV": 0.92}, {"charges": "+2/-1", "above_valence_band_eV": 4.65, "below_conduction_band_eV": 0.81}]}, "ground_state": {"method": "r²SCAN", "program": "our DFT code", "energy_above_hull_meV_per_atom": 7, "magnetic_order": "none"}, "notes_on_the_results": {"notes": ["VASP then ran DD-RSH-CAM on six of the defect's structures and on the perfect cell, with the atoms held. Those are the states that were stable in r²SCAN or might become so, and the hybrid hasn't tested any other charge. The valence-band top is the perfect cell's highest level, moved by r²SCAN's step from its k-point to the true top, and the gap of 5.5 eV is DD-RSH-CAM's by our DFT code. These values leave out spin–orbit coupling, which narrows the ground state's gap by 0.02 eV. DD-RSH-CAM's share of exact exchange falls from 100% at short range to 20% at long range, which is the inverse of the crystal's electronic permittivity, and is half way between at 0.3 Å. Where a band edge is made of d levels whose shell isn't full, DD-RSH-CAM's gap can be far too wide: by 1 to 3 eV in the monoxides from MnO to NiO (Liu et al., 2020, J. Phys.: Condens. Matter 32, 015502). In our tests it is 0.7 eV too wide in TiO₂, whose shell is empty, and in LiCoO₂, whose cobalt has no moment, it is 6.5 eV where HSE06 gives 4.2.", "As the Fermi level rises through the gap, the defect's charge goes from +3 to +2, then −1. (+3/+2) lies 4.54 eV above the valence-band top and 0.92 eV below the conduction-band bottom. (+2/−1) lies 4.65 eV above the valence-band top and 0.81 eV below the conduction-band bottom. It takes more than one electron at once (negative U), and there the charge +1 lies 0.08 eV higher and 0 lies 0.20 eV higher.", "Counting from the valence-band top, the study from r²SCAN's energies, in HSE06's gap of 4.5 eV, has (+3/+2) at 3.65 eV; (+2/−1) unsettled at 4.06 eV. That puts (+3/+2) 0.82 eV below HSE06's conduction-band bottom. That study's energy at a charge of +2 isn't plain r²SCAN's, whose self-interaction tends to spread a carrier. The trapped electron's energy is taken from its orbital, as calculated in the same structure without that carrier.", "At a charge of +3, it has 6 O at 1.98 to 2.02 Å, where Zn had 6 O at 2.08 to 2.13 Å. At a charge of +2, with one unpaired electron and 59% of the atoms' spin on one Ta, it has 6 O at 2.02 Å, where Zn had 6 O at 2.08 to 2.13 Å. At a charge of −1, it has 6 O at 1.99 to 2.21 Å, where Zn had 6 O at 2.08 to 2.13 Å.", "At a charge of +3, DD-RSH-CAM leaves a force of 0.9 eV/Å, net of any in the perfect cell, on an atom, so that state might gain up to some tenths of an eV by relaxing. With self-interaction taken out, the study in r²SCAN traps an electron 0.82 eV from the conduction-band bottom, at a charge of +2. Methods can differ by half an eV or more on such a carrier, even on one structure.", "The remaining notes are on the crystal's structure and ground state.", "The crystal lies 7 meV per atom above another structure of this formula, a measured one (COD 2002311) in space group Pbcn."]}, "run_times": {"this_property": ["Our DFT code, r²SCAN DFPT permittivity and Born charges with their ground state (18 atoms, 75 k-points, further k-points of its own for the field's response): 8 s on 16 vCPUs (AMD EPYC).", "Our DFT code, RPA@r²SCAN dielectric matrix at one q-point with its ground state (18 atoms, 4 k-points, 861 empty bands, 150 eV screening cutoff): 20 s on 16 vCPUs (AMD EPYC).", "Our DFT code, DD-RSH-CAM single point (18 atoms, 32 k-points): 27 s on 16 vCPUs (AMD EPYC).", "Our DFT code, DD-RSH-CAM's screened stand-in single point with band energies (18 atoms, 32 k-points, bands at 1 k-point): 44 s on 16 vCPUs (AMD EPYC).", "Our DFT code, r²SCAN single point (18 atoms, 75 k-points): 10 s on 4 vCPUs (AMD EPYC).", "Our DFT code, HSE06 single point with band energies (18 atoms, 32 k-points, bands at 1 k-point): 25 s on 16 vCPUs (AMD EPYC).", "Our DFT code, r²SCAN single point with band energies (18 atoms, 108 k-points, bands at 4 k-points): 9 s on 4 vCPUs (AMD EPYC).", "Our DFT code, r²SCAN DFPT Γ-point phonons, permittivity and Born charges with their ground state (18 atoms, 75 k-points, further k-points of its own for the field's response): 22 s on 16 vCPUs (AMD EPYC).", "pydefect, finite-size charge corrections, 32 runs: 2 to 5 s each on 4 vCPUs, summing to 94 s.", "Its runs, timed or not, include those on the perfect crystal, and the semilocal search for the defect's structures."]}}